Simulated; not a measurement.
{"formula": "Cs2AuZnO", "space_group": "P2_1/m", "property": "band gap", "method": {"name": "HSE06, without phonons or spin–orbit coupling, but for the values that name the coupling", "program": "dft", "known_error": "In our tests HSE06 closed several narrow gaps, of up to 0.3 eV, and an optical one of 0.75 eV. A zero can also be false where the real crystal has a lower symmetry."}, "notes": ["The calculation keeps the crystal's symmetry, so it could miss a gap that needs orbitals or charges to order, or atoms to pair."], "caution": "The crystal's structure or ground state is in some doubt; see the notes after the results.", "values": {"band_gap_eV": 0.0, "band_gap_with_spin_orbit_eV": 0.0}, "structure": {"cell": {"a": 6.938, "b": 4.699, "c": 8.804, "beta": 105.28}, "sites": [["Cs", "2e", 0.0691, 0.25, 0.3421], ["Cs", "2e", 0.2447, 0.25, 0.9749], ["Au", "2e", 0.5755, 0.25, 0.3857], ["Zn", "2e", 0.5616, 0.25, 0.6886], ["O", "2e", 0.8136, 0.25, 0.829]], "relaxed_in": "r²SCAN+rVV10", "starting_structure": "a calculated one from the Alexandria database"}, "ground_state": {"method": "r²SCAN+rVV10", "program": "dft", "energy_above_hull_meV_per_atom": 31, "band_gap_eV": 0.0, "band_gap_with_spin_orbit_eV": 0.0, "magnetic_order": "none"}, "notes_on_the_results": {"notes": ["When HSE06 is made self-consistent with spin–orbit coupling, there is still no gap.", "The remaining notes are on the crystal's structure and ground state.", "The crystal's relaxation moved far from the starting structure."]}, "run_times": {"this_property": ["HSE06 single point with band energies (10 atoms, 48 k-points, bands at 7 k-points): 33 s on 16 vCPUs (Intel Xeon).", "r²SCAN+SOC single point with band energies (10 atoms, 96 k-points, with a search for the band edges over many further k-points): 26 s on 16 vCPUs (Intel Xeon).", "HSE06+SOC single point with band energies (10 atoms, 48 k-points, bands at 1 k-point): 2.7 min on 32 vCPUs (Intel Xeon).", "r²SCAN single point (10 atoms, 36 k-points): 11 s on 4 vCPUs (Intel Xeon).", "r²SCAN single point (10 atoms, 320 k-points): 14 s on 16 vCPUs (Intel Xeon).", "r²SCAN single point with band energies (10 atoms, 168 k-points, bands at 234 k-points): 18 s on 16 vCPUs (Intel Xeon).", "Together these used 1.9 vCPU-hours."]}}